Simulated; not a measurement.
{"formula": "Hg2ReO5", "space_group": "P-1", "property": "Bader charges", "method": {"name": "r²SCAN+rVV10, with Bader's analysis of the density", "program": "our DFT code", "known_error": "In our tests on over 100 crystals, our DFT code's and VASP's mean charges of an element differed by 0.01 e in the median, and by about 0.3 e at most, in perchlorates, where our DFT code's match a calculation with all the electrons."}, "notes": ["Sites are numbered by element in the order of the structure's list, and are given only where an element's atoms differ by 0.05 e or more.", "A Bader charge is not an oxidation state: in a salt it's usually smaller, and in an alloy it also counts how the atoms share the space.", "Our own script averages the atoms' charges, and gives any maximum of the density on a bond between two like atoms of a non-metal or metalloid to those atoms.", "The values leave out spin–orbit coupling.", "The remaining notes are on the crystal's structure and ground state.", "The gap in r²SCAN+rVV10 is typically 20 to 30% too narrow, by our tests."], "structure": {"cell": {"a": 7.762, "b": 8.936, "c": 8.973, "alpha": 113.8, "beta": 90.5, "gamma": 101.75}, "sites": [["Hg", "1a", 0, 0, 0], ["Hg", "1e", 0.5, 0.5, 0], ["Hg", "2i", 0.1239, 0.0669, 0.3891], ["Hg", "2i", 0.1485, 0.6868, 0.0304], ["Hg", "2i", 0.1986, 0.3024, 0.6745], ["Re", "2i", 0.2215, 0.5007, 0.3579], ["Re", "2i", 0.4085, 0.9626, 0.7668], ["O", "2i", 0.0257, 0.8777, 0.1469], ["O", "2i", 0.113, 0.6175, 0.2905], ["O", "2i", 0.1225, 0.2897, 0.2482], ["O", "2i", 0.207, 0.5526, 0.5639], ["O", "2i", 0.2434, 0.4754, 0.9282], ["O", "2i", 0.247, 0.9118, 0.6106], ["O", "2i", 0.3113, 0.9271, 0.9273], ["O", "2i", 0.4399, 0.5373, 0.3193], ["O", "2i", 0.4378, 0.1573, 0.3049], ["O", "2i", 0.4898, 0.8259, 0.1696]], "relaxed_in": "r²SCAN+rVV10", "starting_structure": "a calculated one from the Materials Project"}, "values": {"mean_charges_e": {"Hg": 0.89, "Re": 2.92, "O": -0.94}, "charges_of_unlike_sites_e": {"Hg1": 1.11, "Hg2": 1.09, "Hg3": 0.68, "Hg4": 1.09, "Hg5": 0.68, "O1": -0.94, "O2": -0.96, "O3": -0.95, "O4": -0.92, "O5": -0.95, "O6": -0.92, "O7": -0.97, "O8": -0.91, "O9": -0.9, "O10": -0.97}, "mean_basin_volumes_Å3": {"Hg": 22.2, "Re": 11.7, "O": 16.2}}, "ground_state": {"method": "r²SCAN+rVV10", "program": "our DFT code", "energy_above_hull_meV_per_atom": 6, "magnetic_order": "none"}, "run_times": {"this_property": ["Our DFT code, r²SCAN+rVV10 single point with Bader charges (32 atoms, 80 k-points): 43 s on 16 vCPUs (AMD EPYC)."]}}